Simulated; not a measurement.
{"formula": "SrCdGe", "space_group": "Pnma", "property": "electric field gradients and quadrupole couplings", "method": {"name": "r²SCAN", "program": "dft", "known_error": "In our tests on 74 crystals, 83 quadrupole couplings of various elements lay typically 10% from the measured ones, and within 25% four times in five, though small ones can be far off."}, "notes": ["The gradients are for atoms at rest. Vzz is the tensor's principal value of largest size. A coupling is the size of eQVzz/h, for the isotope's tabulated quadrupole moment Q (Stone, IAEA, INDC(NDS)-0833, 2021)."], "caution": "Some of these results are doubtful; see the notes after them.", "values": {"sites": {"Sr": {"Vzz_1e21_V_per_m2": 1.98, "asymmetry": 0.43, "isotope": "87Sr", "quadrupole_coupling_size_MHz": 14.6, "highest_NQR_line_MHz": 2.4}, "Cd": {"Vzz_1e21_V_per_m2": 4.0, "asymmetry": 0.2}, "Ge": {"Vzz_1e21_V_per_m2": 7.07, "asymmetry": 0.91, "Vzz_axis": "towards a neighbouring Cd", "isotope": "73Ge", "quadrupole_coupling_size_MHz": 33.5, "highest_NQR_line_MHz": 5.19}}}, "structure": {"cell": {"a": 7.851, "b": 4.645, "c": 8.429}, "sites": [["Sr", "4c", 0.0114, 0.25, 0.1918], ["Cd", "4c", 0.1582, 0.25, 0.5711], ["Ge", "4c", 0.2801, 0.25, 0.8948]], "relaxed_in": "r²SCAN", "starting_structure": "a calculated one from the Materials Project"}, "ground_state": {"method": "r²SCAN", "program": "dft", "energy_above_hull_meV_per_atom": 0, "magnetic_order": "none"}, "notes_on_the_results": {"notes": ["By Löwdin's projections, Ge's p orbital along the axis of Vzz holds 1.15 electrons, and the two across it 1.24 each on average. These counts move charge from anions to cations, so they compare only between sites with like neighbours, and to about 0.03 electron. In our tests an imbalance of under 0.2 electron followed the gradient poorly.", "At Sr and Cd, a coarser mesh of k-points may change the gradient by up to a quarter, or by 0.04 × 10²¹ V/m² where it is small.", "Where the asymmetry is near 1, Vzz's sign and axis say little."]}, "run_times": {"this_property": ["r²SCAN single point with electric field gradients, 2 runs (12 atoms): 11 s (300 k-points) and 15 s (600 k-points) on 16 vCPUs (AMD EPYC).", "r²SCAN single point (12 atoms, 300 k-points): 16 s on 16 vCPUs (AMD EPYC).", "Together these used 11 vCPU-minutes."]}}